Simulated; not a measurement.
{"material": "Mg₂Au on AlP(001)", "family": "metallic compounds on III–V and II–VI semiconductors", "design": {"semiconductor": "AlP", "face": "(001)", "contact": "Mg2Au"}, "name": "Mg₂Au on AlP(001)", "semiconductor": "AlP", "semiconductor_face": "(001)", "contact": "Mg2Au", "contact_structure": "relaxed from COD 1510233", "contact_space_group": "Pnma", "spin": "none, so any magnetic order is left out", "terminating_element": null, "segregated_element": null, "method": "Periodic cells of alternating semiconductor and contact, each with two interfaces and its own orientation of the contact, which takes the strain. The learned potential PET-MAD chose each cell's endings and arrangement. Our DFT code then relaxed all but the semiconductor's middle in r²SCAN (PAW, 480 eV). A barrier joins r²SCAN's Fermi level to the bulk's HSE06 band edges through the electrostatic potential in that middle, with spin–orbit coupling in the valence edge. It and the interface energy are means of the cell's two interfaces. The interface energy is against the bulk semiconductor and the strained contact, whose strain energy is the learned potential's, at the chemical potentials given, which are in the middle of any range that is left free, and against the pure element for any added atoms. That with no reservoir has each cell at the potentials that favour it least, of those that the two crystals allow. A relaxation has settled once its forces are under 0.12 eV/Å and the next step promises under 0.03 eV, or once they are under 0.35 eV/Å and two steps have gained under 0.03 eV.", "check_against_measurements": {"summary": "This method failed its comparison with measurements on such contacts. Against 47 published barriers of cleanly laid contacts on III–V crystals, nearly all pure metals and two on an antimony-covered face, it was 0.30 eV off (root mean square), and 0.19 eV too low on average. The difference between two contacts on one crystal was 0.22 eV off, which is worse than the 0.17 eV of predicting none, though the difference between two semiconductors under one metal did beat that. These compounds, the ordered alloys and interface energies are unchecked. So these values are this method's, and aren't known to be a real contact's.", "properties": {}}, "notes": ["every interface is clean and at 0 K; the search lets the outer 3 to 4 Å of each crystal mix, which for a reactive metal can take up most or all of the contact, as that may be only 11 Å thick", "the search is short and can miss the lowest arrangement, and the barriers have no image lowering or band bending", "the k-mesh is shifted to leave out the zone's centre, so states at a band's very edge aren't sampled; a negative barrier means that the Fermi level lies in the band, and its size is rough", "VASP supplied the band edges' small steps from the k-mesh to the true extrema, and the spin–orbit shift"], "caution": "Some of these results are doubtful; see the notes after them.", "electron_barrier_eV": 0.73, "hole_barrier_eV": 1.53, "hse06_band_gap_eV": 2.26, "interface_energy_J_per_m2": 0.69, "interface_energy_with_no_reservoir_J_per_m2": 1.31, "values_are": "means over the cells", "cells_without_a_result": 0, "barrier_standard_error_eV": 0.19, "barrier_standard_error_is": "from these cells' scatter", "chemical_potentials_against_the_elements_eV": {"Al": -0.75, "P": -0.75, "Mg": -0.39, "Au": -0.78}, "cells": [{"contact_face": "(100)", "contact_strains_percent": [3.1, -3.0], "area_angstrom2": 74.9, "formula": "Al40Au12Mg32P45", "electron_barrier_eV": 0.92, "hole_barrier_eV": 1.34, "interface_energy_J_per_m2": 0.63, "rough_electron_barriers_at_the_semiconductors_upper_and_lower_faces_from_the_field_in_its_middle_eV": [1.09, 0.74], "k_mesh": [4, 4, 1], "largest_force_eV_per_angstrom": 0.07, "relaxation_settled": true, "thickest_mixed_layer_angstrom": 0.0, "contact_atoms": 44, "contact_atoms_over_3.6_angstrom_from_the_semiconductors": 28, "structure_from_the_learned_potential": {"lattice_angstrom": [[3.869, 7.738, 0.0], [-7.738, 3.869, 0.0], [-0.416, 0.021, 34.978]], "species": ["Mg", "Mg", "Au", "Au", "Au", "Au", "Mg", "Mg", "Mg", "Mg", "Mg", "Mg", "Mg", "Mg", "P", "P", "P", "P", "P", "Al", "Al", "Al", "Al", "Al", "P", "P", "P", "P", "P", "Al", "Al", "Al", "Al", "Al", "P", "P", "P", "P", "P", "Al", "Al", "Al", "Al", "Al", "P", "P", "P", "P", "P", "Al", "Al", "Al", "Al", "Al", "P", "P", "P", "P", "P", "Al", "Al", "Al", "Al", "Al", "P", "P", "P", "P", "P", "Al", "Al", "Al", "Al", "Al", "P", "P", "P", "P", "P", "Al", "Al", "Al", "Al", "Al", "P", "P", "P", "P", "P", "Al", "Al", "Al", "Al", "Al", "P", "P", "P", "P", "P", "Mg", "Mg", "Mg", "Mg", "Mg", "Mg", "Mg", "Mg", "Au", "Au", "Au", "Au", "Mg", "Mg", "Mg", "Mg", "Mg", "Mg", "Mg", "Mg", "Au", "Au", "Au", "Au", "Mg", "Mg", "Mg", "Mg", "Mg", "Mg"], "cartesian_positions_angstrom": [[-7.069, 4.337, -14.358], [-3.405, 2.461, -14.297], [-2.03, 4.85, -13.879], [-5.982, 6.947, -13.802], [1.753, 7.83, -13.787], [-2.141, 9.617, -13.628], [0.497, 5.434, -13.188], [-3.404, 7.127, -12.738], [-0.724, 2.504, -12.683], [-0.454, 8.056, -11.962], [-3.175, 4.015, -11.634], [-6.189, 3.551, -11.361], [2.402, 7.5, -11.229], [1.825, 3.785, -11.052], [0.15, 5.846, -10.463], [-3.906, 9.497, -10.322], [-3.961, 5.945, -10.362], [0.046, 1.811, -10.33], [-3.906, 2.042, -10.246], [-1.891, 5.856, -9.061], [-1.984, 9.596, -8.867], [-1.928, 1.99, -8.895], [1.956, 5.836, -8.827], [-5.786, 5.714, -8.822], [-1.912, 3.945, -7.59], [1.915, 3.847, -7.531], [1.93, 7.785, -7.512], [-1.916, 7.681, -7.536], [-5.815, 3.804, -7.492], [-0.001, 7.738, -6.142], [-3.841, 3.87, -6.165], [-3.864, 7.728, -6.158], [-0.01, 0.005, -6.13], [-0.017, 3.875, -6.153], [0.0, 9.673, -4.788], [-3.869, 5.804, -4.788], [-3.869, 9.673, -4.788], [0.0, 1.935, -4.788], [0.0, 5.804, -4.788], [1.935, 5.804, -3.42], [-1.935, 1.935, -3.42], [-1.935, 5.804, -3.42], [-1.935, 9.673, -3.42], [-5.804, 5.804, -3.42], [1.935, 7.738, -2.052], [-1.935, 3.869, -2.052], [-1.935, 7.738, -2.052], [-5.804, 3.869, -2.052], [1.935, 3.869, -2.052], [-3.869, 7.738, -0.684], [0.0, 0.0, -0.684], [0.0, 3.869, -0.684], [0.0, 7.738, -0.684], [-3.869, 3.869, -0.684], [-3.869, 9.673, 0.684], [0.0, 1.935, 0.684], [0.0, 5.804, 0.684], [-3.869, 1.935, 0.684], [-3.869, 5.804, 0.684], [-1.935, 5.804, 2.052], [-1.935, 9.673, 2.052], [-5.804, 5.804, 2.052], [1.935, 5.804, 2.052], [-1.935, 1.935, 2.052], [-1.935, 7.738, 3.42], [-5.804, 3.869, 3.42], [1.935, 3.869, 3.42], [1.935, 7.738, 3.42], [-1.935, 3.869, 3.42], [0.0, 3.869, 4.788], [0.0, 7.738, 4.788], [-3.869, 3.869, 4.788], [-3.869, 7.738, 4.788], [0.0, 0.0, 4.788], [-0.013, 5.807, 6.156], [-3.861, 1.941, 6.148], [-3.862, 5.801, 6.163], [-3.871, 9.675, 6.17], [0.001, 1.924, 6.158], [-1.915, 9.681, 7.518], [-5.801, 5.786, 7.523], [1.916, 5.812, 7.526], [-1.935, 1.94, 7.526], [-1.935, 5.799, 7.548], [1.898, 3.858, 8.866], [-1.962, 7.758, 8.899], [1.876, 7.753, 8.91], [-5.734, 3.857, 8.919], [-1.887, 3.856, 8.921], [-7.722, 3.863, 10.176], [-3.93, 7.762, 10.236], [-3.781, 3.86, 10.326], [-0.084, 7.681, 10.317], [0.039, 3.874, 10.325], [-4.162, 9.724, 11.567], [-3.678, 5.857, 11.558], [0.045, 1.848, 11.691], [-3.83, 1.906, 11.759], [0.163, 5.776, 11.85], [1.936, 8.099, 12.498], [-2.178, 9.928, 12.847], [-5.538, 5.83, 13.06], [-1.863, 6.423, 13.139], [-0.679, 3.592, 13.419], [2.182, 5.38, 13.684], [-3.601, 2.371, 14.427], [0.158, 0.552, 14.912], [-2.488, 4.803, 15.185], [1.354, 3.127, 15.262], [1.454, 7.764, 15.236], [-2.352, 9.881, 15.466], [-3.617, 7.35, 15.601], [0.072, 5.479, 15.906], [-4.984, 4.606, 16.312], [-1.296, 2.657, 16.379], [2.946, 6.135, 16.908], [-0.771, 8.23, 16.921], [1.65, 3.576, 17.943], [-2.244, 5.502, 17.858], [0.462, 1.122, 17.89], [-3.454, 3.05, 18.07], [-3.45, 7.918, 18.274], [0.406, 5.952, 18.628], [-2.245, 10.331, 18.567], [1.709, 8.37, 18.534], [-4.691, 5.391, 19.607], [-0.876, 3.313, 19.426], [2.701, 5.427, 20.215], [-1.455, 7.434, 20.096]]}, "structure_relaxed_in_r2scan": {"lattice_angstrom": [[3.869, 7.738, 0.0], [-7.738, 3.869, 0.0], [-0.4, 0.045, 35.053]], "species": ["Mg", "Mg", "Au", "Au", "Au", "Au", "Mg", "Mg", "Mg", "Mg", "Mg", "Mg", "Mg", "Mg", "P", "P", "P", "P", "P", "Al", "Al", "Al", "Al", "Al", "P", "P", "P", "P", "P", "Al", "Al", "Al", "Al", "Al", "P", "P", "P", "P", "P", "Al", "Al", "Al", "Al", "Al", "P", "P", "P", "P", "P", "Al", "Al", "Al", "Al", "Al", "P", "P", "P", "P", "P", "Al", "Al", "Al", "Al", "Al", "P", "P", "P", "P", "P", "Al", "Al", "Al", "Al", "Al", "P", "P", "P", "P", "P", "Al", "Al", "Al", "Al", "Al", "P", "P", "P", "P", "P", "Al", "Al", "Al", "Al", "Al", "P", "P", "P", "P", "P", "Mg", "Mg", "Mg", "Mg", "Mg", "Mg", "Mg", "Mg", "Au", "Au", "Au", "Au", "Mg", "Mg", "Mg", "Mg", "Mg", "Mg", "Mg", "Mg", "Au", "Au", "Au", "Au", "Mg", "Mg", "Mg", "Mg", "Mg", "Mg"], "cartesian_positions_angstrom": [[-7.038, 4.361, -14.436], [-3.382, 2.438, -14.401], [-2.045, 4.816, -13.919], [-5.962, 7.008, -13.837], [1.801, 7.833, -13.77], [-2.11, 9.644, -13.685], [0.474, 5.445, -13.18], [-3.402, 7.116, -12.723], [-0.714, 2.488, -12.684], [-0.449, 8.118, -11.994], [-3.26, 3.971, -11.688], [-6.278, 3.49, -11.409], [2.345, 7.526, -11.164], [1.832, 3.79, -11.067], [0.165, 5.858, -10.454], [-3.941, 9.504, -10.278], [-3.946, 5.933, -10.363], [0.04, 1.814, -10.322], [-3.901, 2.025, -10.203], [-1.888, 5.856, -9.073], [-1.996, 9.602, -8.858], [-1.926, 1.992, -8.875], [1.947, 5.832, -8.803], [-5.781, 5.709, -8.849], [-1.909, 3.952, -7.586], [1.912, 3.833, -7.524], [1.933, 7.786, -7.492], [-1.923, 7.676, -7.536], [-5.812, 3.811, -7.489], [-0.008, 7.739, -6.149], [-3.841, 3.872, -6.174], [-3.868, 7.726, -6.169], [-0.005, 0.005, -6.135], [-0.015, 3.874, -6.159], [0.0, 9.673, -4.788], [-3.869, 5.804, -4.788], [-3.869, 9.673, -4.788], [0.0, 1.935, -4.788], [0.0, 5.804, -4.788], [1.935, 5.804, -3.42], [-1.935, 1.935, -3.42], [-1.935, 5.804, -3.42], [-1.935, 9.673, -3.42], [-5.804, 5.804, -3.42], [1.935, 7.738, -2.052], [-1.935, 3.869, -2.052], [-1.935, 7.738, -2.052], [-5.804, 3.869, -2.052], [1.935, 3.869, -2.052], [-3.869, 7.738, -0.684], [0.0, 0.0, -0.684], [0.0, 3.869, -0.684], [0.0, 7.738, -0.684], [-3.869, 3.869, -0.684], [-3.869, 9.673, 0.684], [0.0, 1.935, 0.684], [0.0, 5.804, 0.684], [-3.869, 1.935, 0.684], [-3.869, 5.804, 0.684], [-1.935, 5.804, 2.052], [-1.935, 9.673, 2.052], [-5.804, 5.804, 2.052], [1.935, 5.804, 2.052], [-1.935, 1.935, 2.052], [-1.935, 7.738, 3.42], [-5.804, 3.869, 3.42], [1.935, 3.869, 3.42], [1.935, 7.738, 3.42], [-1.935, 3.869, 3.42], [0.0, 3.869, 4.788], [0.0, 7.738, 4.788], [-3.869, 3.869, 4.788], [-3.869, 7.738, 4.788], [0.0, 0.0, 4.788], [-0.022, 5.809, 6.149], [-3.863, 1.94, 6.145], [-3.871, 5.802, 6.158], [-3.878, 9.676, 6.162], [-0.005, 1.924, 6.153], [-1.923, 9.676, 7.513], [-5.81, 5.793, 7.524], [1.904, 5.827, 7.521], [-1.938, 1.933, 7.53], [-1.945, 5.796, 7.547], [1.876, 3.879, 8.847], [-1.967, 7.754, 8.888], [1.87, 7.753, 8.916], [-5.761, 3.854, 8.896], [-1.901, 3.851, 8.913], [-7.725, 3.868, 10.191], [-3.951, 7.802, 10.204], [-3.814, 3.838, 10.297], [-0.099, 7.691, 10.322], [0.021, 3.874, 10.316], [-4.153, 9.736, 11.574], [-3.781, 5.865, 11.45], [0.025, 1.866, 11.68], [-3.86, 1.905, 11.737], [0.13, 5.768, 11.825], [1.93, 8.147, 12.519], [-2.184, 9.826, 12.919], [-5.553, 5.838, 13.051], [-1.988, 6.224, 13.043], [-0.623, 3.592, 13.443], [2.119, 5.382, 13.626], [-3.576, 2.402, 14.405], [0.212, 0.568, 14.94], [-2.439, 4.792, 15.22], [1.419, 3.187, 15.248], [1.506, 7.798, 15.26], [-2.274, 9.952, 15.556], [-3.534, 7.378, 15.627], [0.099, 5.515, 15.972], [-4.936, 4.681, 16.39], [-1.258, 2.65, 16.432], [2.978, 6.146, 16.937], [-0.723, 8.253, 16.98], [1.649, 3.534, 17.952], [-2.23, 5.471, 17.928], [0.452, 1.071, 17.888], [-3.441, 3.001, 18.053], [-3.45, 7.875, 18.289], [0.416, 5.9, 18.678], [-2.229, 10.304, 18.556], [1.715, 8.326, 18.576], [-4.655, 5.456, 19.626], [-0.852, 3.328, 19.444], [2.737, 5.463, 20.195], [-1.439, 7.437, 20.104]]}}, {"contact_face": "(101)", "contact_strains_percent": [3.1, -5.8], "area_angstrom2": 89.8, "formula": "Al48Au22Mg47P54", "electron_barrier_eV": 0.54, "hole_barrier_eV": 1.72, "interface_energy_J_per_m2": 0.75, "rough_electron_barriers_at_the_semiconductors_upper_and_lower_faces_from_the_field_in_its_middle_eV": [0.79, 0.28], "depth_of_the_deepest_atom_whose_bonding_differs_from_the_bulks_angstrom": 4.1, "k_mesh": [4, 4, 1], "largest_force_eV_per_angstrom": 0.044, "relaxation_settled": true, "thickest_mixed_layer_angstrom": 1.2, "contact_atoms": 69, "contact_atoms_over_3.6_angstrom_from_the_semiconductors": 47, "structure_from_the_learned_potential": {"lattice_angstrom": [[3.869, 7.738, 0.0], [-7.738, 7.738, 0.0], [2.249, 2.27, 38.119]], "species": ["Au", "Au", "Mg", "Mg", "Mg", "Mg", "Mg", "Mg", "Au", "Au", "Au", "Mg", "Au", "Mg", "Mg", "Mg", "Mg", "Mg", "P", "P", "P", "P", "P", "P", "Mg", "Al", "Al", "Al", "Al", "Al", "Al", "P", "P", "P", "P", "P", "P", "Al", "Al", "Al", "Al", "Al", "Al", "P", "P", "P", "P", "P", "P", "Al", "Al", "Al", "Al", "Al", "Al", "P", "P", "P", "P", "P", "P", "Al", "Al", "Al", "Al", "Al", "Al", "P", "P", "P", "P", "P", "P", "Al", "Al", "Al", "Al", "Al", "Al", "P", "P", "P", "P", "P", "P", "Al", "Al", "Al", "Al", "Al", "Al", "P", "P", "P", "P", "P", "P", "Al", "Al", "Al", "Al", "Al", "Al", "P", "P", "P", "P", "P", "P", "Al", "Al", "Al", "Al", "Al", "Al", "P", "P", "P", "P", "P", "P", "Mg", "Mg", "Mg", "Mg", "Mg", "Mg", "Mg", "Au", "Au", "Au", "Mg", "Au", "Au", "Mg", "Mg", "Au", "Mg", "Mg", "Mg", "Mg", "Au", "Au", "Mg", "Mg", "Mg", "Mg", "Au", "Au", "Mg", "Mg", "Mg", "Mg", "Mg", "Mg", "Au", "Au", "Au", "Au", "Mg", "Mg", "Mg", "Mg", "Mg", "Mg", "Au", "Au", "Mg", "Mg", "Mg", "Mg"], "cartesian_positions_angstrom": [[0.083, 3.756, -14.848], [2.1, 7.71, -14.205], [-6.912, 8.96, -14.56], [-5.339, 12.807, -14.278], [-6.096, 5.844, -13.927], [-3.716, 10.23, -13.919], [-2.186, 2.531, -13.838], [-0.64, 6.128, -13.869], [-3.295, 4.992, -13.454], [-1.237, 8.815, -13.723], [-5.196, 8.144, -12.778], [-7.832, 7.737, -11.995], [-3.886, 12.136, -12.104], [-1.189, 11.227, -11.917], [1.017, 3.702, -11.979], [-2.706, 7.537, -11.748], [0.578, 7.862, -11.821], [-2.027, 3.932, -11.08], [-0.124, 1.989, -10.422], [-0.068, 5.76, -10.496], [-3.862, 9.503, -10.415], [-3.808, 5.722, -10.379], [0.071, 9.726, -10.265], [-3.891, 13.776, -10.179], [-3.876, 11.59, -9.24], [-5.911, 9.538, -9.055], [-5.692, 5.907, -8.957], [-1.87, 9.56, -8.95], [1.774, 5.878, -8.97], [1.956, 9.653, -8.844], [-1.921, 5.85, -8.914], [-1.93, 11.605, -7.582], [1.91, 3.835, -7.618], [-1.904, 3.893, -7.536], [-5.799, 7.755, -7.515], [-1.917, 7.725, -7.498], [1.904, 7.726, -7.504], [-0.008, -0.011, -6.156], [-0.006, 3.865, -6.142], [0.0, 7.741, -6.124], [0.032, 11.611, -6.154], [-3.868, 7.747, -6.15], [-3.882, 11.607, -6.136], [0.0, 1.935, -4.788], [0.0, 5.804, -4.788], [0.0, 9.673, -4.788], [-3.869, 5.804, -4.788], [-3.869, 9.673, -4.788], [-3.869, 13.542, -4.788], [-5.804, 5.804, -3.42], [-5.804, 9.673, -3.42], [1.935, 5.804, -3.42], [1.935, 9.673, -3.42], [-1.935, 5.804, -3.42], [-1.935, 9.673, -3.42], [-5.804, 7.738, -2.052], [-5.804, 11.608, -2.052], [1.935, 7.738, -2.052], [-1.935, 3.869, -2.052], [-1.935, 7.738, -2.052], [-1.935, 11.608, -2.052], [0.0, 11.608, -0.684], [-3.869, 7.738, -0.684], [-3.869, 11.608, -0.684], [0.0, 0.0, -0.684], [0.0, 3.869, -0.684], [0.0, 7.738, -0.684], [-3.869, 5.804, 0.684], [-3.869, 9.673, 0.684], [-3.869, 13.542, 0.684], [0.0, 1.935, 0.684], [0.0, 5.804, 0.684], [0.0, 9.673, 0.684], [1.935, 9.673, 2.052], [-1.935, 5.804, 2.052], [-1.935, 9.673, 2.052], [-1.935, 13.542, 2.052], [-5.804, 9.673, 2.052], [1.935, 5.804, 2.052], [-1.935, 3.869, 3.42], [-1.935, 7.738, 3.42], [-1.935, 11.608, 3.42], [-5.804, 7.738, 3.42], [-5.804, 11.608, 3.42], [1.935, 7.738, 3.42], [0.0, 0.0, 4.788], [0.0, 3.869, 4.788], [0.0, 7.738, 4.788], [-3.869, 3.869, 4.788], [-3.869, 7.738, 4.788], [-3.869, 11.608, 4.788], [0.008, 1.936, 6.161], [-0.019, 5.8, 6.169], [-0.004, 9.682, 6.163], [-3.876, 5.796, 6.169], [-3.853, 9.673, 6.154], [-3.866, 13.54, 6.157], [1.934, 5.797, 7.505], [-5.783, 9.672, 7.51], [-1.934, 1.972, 7.515], [-1.941, 13.518, 7.535], [-1.932, 9.668, 7.538], [-1.954, 5.797, 7.552], [1.936, 7.754, 8.844], [-5.753, 7.733, 8.876], [-5.778, 11.601, 8.885], [-1.949, 7.741, 8.93], [-1.998, 11.586, 8.943], [-1.926, 3.87, 8.962], [0.029, 0.072, 10.157], [0.03, 7.674, 10.227], [-0.063, 11.614, 10.261], [0.086, 3.911, 10.292], [-3.88, 7.762, 10.335], [-3.927, 11.594, 10.369], [-3.893, 13.659, 11.564], [-0.048, 1.928, 11.637], [-0.098, 9.585, 11.714], [-3.712, 5.764, 11.706], [0.264, 5.832, 11.763], [-4.055, 9.65, 11.817], [-1.979, 3.303, 12.501], [2.203, 7.824, 12.69], [-1.662, 7.287, 12.676], [-5.816, 6.487, 12.996], [-2.063, 10.428, 13.209], [-6.156, 9.718, 13.59], [-4.684, 12.791, 13.768], [-0.577, 5.06, 14.012], [0.316, 9.268, 14.267], [-3.774, 8.234, 14.197], [-3.349, 5.419, 14.29], [-2.24, 12.409, 14.994], [3.803, 7.669, 15.244], [-1.199, 2.475, 15.491], [1.073, 6.752, 15.579], [1.519, 3.91, 15.607], [-3.69, 10.33, 16.013], [-5.216, 6.901, 16.189], [-0.333, 11.366, 16.453], [-1.913, 7.725, 16.115], [-1.734, 4.954, 16.54], [0.402, 8.927, 17.038], [-4.181, 13.153, 16.828], [-6.35, 9.424, 17.05], [0.449, 4.396, 18.129], [2.801, 8.112, 17.924], [-2.031, 12.427, 18.374], [-3.902, 8.458, 18.087], [-3.311, 5.847, 18.47], [-1.59, 9.802, 18.806], [-2.226, 2.985, 18.866], [0.022, 7.186, 19.083], [-6.102, 7.245, 19.363], [-4.533, 10.877, 19.182], [2.554, 5.833, 19.301], [0.366, 2.08, 19.623], [-1.527, 5.277, 20.497], [0.21, 9.305, 20.907], [-0.582, 11.944, 20.869], [-2.859, 7.776, 20.737], [2.728, 7.895, 21.117], [1.121, 4.396, 21.203], [-3.465, 13.004, 21.36], [-5.697, 9.206, 21.67], [-5.026, 6.623, 22.012], [-3.04, 10.37, 21.468], [-0.054, 6.964, 22.146], [-1.49, 2.958, 21.981], [-2.644, 5.649, 22.996], [-1.14, 9.647, 23.289]]}, "structure_relaxed_in_r2scan": {"lattice_angstrom": [[3.869, 7.738, 0.0], [-7.738, 7.738, 0.0], [2.248, 2.294, 38.095]], "species": ["Au", "Au", "Mg", "Mg", "Mg", "Mg", "Mg", "Mg", "Au", "Au", "Au", "Mg", "Au", "Mg", "Mg", "Mg", "Mg", "Mg", "P", "P", "P", "P", "P", "P", "Mg", "Al", "Al", "Al", "Al", "Al", "Al", "P", "P", "P", "P", "P", "P", "Al", "Al", "Al", "Al", "Al", "Al", "P", "P", "P", "P", "P", "P", "Al", "Al", "Al", "Al", "Al", "Al", "P", "P", "P", "P", "P", "P", "Al", "Al", "Al", "Al", "Al", "Al", "P", "P", "P", "P", "P", "P", "Al", "Al", "Al", "Al", "Al", "Al", "P", "P", "P", "P", "P", "P", "Al", "Al", "Al", "Al", "Al", "Al", "P", "P", "P", "P", "P", "P", "Al", "Al", "Al", "Al", "Al", "Al", "P", "P", "P", "P", "P", "P", "Al", "Al", "Al", "Al", "Al", "Al", "P", "P", "P", "P", "P", "P", "Mg", "Mg", "Mg", "Mg", "Mg", "Mg", "Mg", "Au", "Au", "Au", "Mg", "Au", "Au", "Mg", "Mg", "Au", "Mg", "Mg", "Mg", "Mg", "Au", "Au", "Mg", "Mg", "Mg", "Mg", "Au", "Au", "Mg", "Mg", "Mg", "Mg", "Mg", "Mg", "Au", "Au", "Au", "Au", "Mg", "Mg", "Mg", "Mg", "Mg", "Mg", "Au", "Au", "Mg", "Mg", "Mg", "Mg"], "cartesian_positions_angstrom": [[0.106, 3.728, -14.888], [2.098, 7.691, -14.259], [-6.928, 8.935, -14.595], [-5.334, 12.79, -14.287], [-6.144, 5.794, -13.908], [-3.729, 10.201, -13.935], [-2.156, 2.514, -13.834], [-0.653, 6.125, -13.945], [-3.318, 4.964, -13.454], [-1.31, 8.789, -13.754], [-5.238, 8.111, -12.804], [-7.867, 7.776, -11.995], [-3.909, 12.09, -12.104], [-1.198, 11.164, -11.952], [0.984, 3.709, -12.011], [-2.766, 7.547, -11.784], [0.493, 7.882, -11.858], [-2.063, 3.922, -11.076], [-0.112, 2.009, -10.389], [-0.064, 5.763, -10.483], [-3.848, 9.5, -10.383], [-3.797, 5.728, -10.354], [0.076, 9.725, -10.236], [-3.88, 13.789, -10.196], [-3.865, 11.603, -9.244], [-5.898, 9.55, -9.055], [-5.684, 5.926, -8.974], [-1.872, 9.563, -8.943], [1.782, 5.892, -8.994], [1.961, 9.657, -8.843], [-1.913, 5.858, -8.921], [-1.926, 11.618, -7.576], [1.92, 3.849, -7.608], [-1.906, 3.899, -7.527], [-5.798, 7.762, -7.509], [-1.915, 7.725, -7.487], [1.916, 7.726, -7.5], [-0.004, -0.011, -6.165], [-0.006, 3.868, -6.155], [0.006, 7.741, -6.136], [0.034, 11.611, -6.164], [-3.866, 7.746, -6.158], [-3.877, 11.611, -6.148], [0.0, 1.935, -4.788], [0.0, 5.804, -4.788], [0.0, 9.673, -4.788], [-3.869, 5.804, -4.788], [-3.869, 9.673, -4.788], [-3.869, 13.542, -4.788], [-5.804, 5.804, -3.42], [-5.804, 9.673, -3.42], [1.935, 5.804, -3.42], [1.935, 9.673, -3.42], [-1.935, 5.804, -3.42], [-1.935, 9.673, -3.42], [-5.804, 7.738, -2.052], [-5.804, 11.608, -2.052], [1.935, 7.738, -2.052], [-1.935, 3.869, -2.052], [-1.935, 7.738, -2.052], [-1.935, 11.608, -2.052], [0.0, 11.608, -0.684], [-3.869, 7.738, -0.684], [-3.869, 11.608, -0.684], [0.0, 0.0, -0.684], [0.0, 3.869, -0.684], [0.0, 7.738, -0.684], [-3.869, 5.804, 0.684], [-3.869, 9.673, 0.684], [-3.869, 13.542, 0.684], [0.0, 1.935, 0.684], [0.0, 5.804, 0.684], [0.0, 9.673, 0.684], [1.935, 9.673, 2.052], [-1.935, 5.804, 2.052], [-1.935, 9.673, 2.052], [-1.935, 13.542, 2.052], [-5.804, 9.673, 2.052], [1.935, 5.804, 2.052], [-1.935, 3.869, 3.42], [-1.935, 7.738, 3.42], [-1.935, 11.608, 3.42], [-5.804, 7.738, 3.42], [-5.804, 11.608, 3.42], [1.935, 7.738, 3.42], [0.0, 0.0, 4.788], [0.0, 3.869, 4.788], [0.0, 7.738, 4.788], [-3.869, 3.869, 4.788], [-3.869, 7.738, 4.788], [-3.869, 11.608, 4.788], [0.006, 1.938, 6.156], [-0.019, 5.802, 6.163], [-0.001, 9.682, 6.158], [-3.875, 5.798, 6.162], [-3.855, 9.676, 6.149], [-3.867, 13.542, 6.151], [1.932, 5.801, 7.516], [-5.786, 9.678, 7.521], [-1.932, 1.972, 7.531], [-1.941, 13.524, 7.542], [-1.93, 9.672, 7.545], [-1.954, 5.801, 7.562], [1.93, 7.754, 8.847], [-5.756, 7.738, 8.87], [-5.781, 11.61, 8.884], [-1.954, 7.747, 8.92], [-1.986, 11.593, 8.931], [-1.928, 3.877, 8.958], [0.028, 0.06, 10.168], [0.017, 7.69, 10.24], [-0.059, 11.62, 10.277], [0.082, 3.924, 10.306], [-3.883, 7.771, 10.34], [-3.916, 11.593, 10.363], [-3.867, 13.639, 11.563], [-0.05, 1.93, 11.62], [-0.136, 9.6, 11.704], [-3.7, 5.781, 11.698], [0.288, 5.861, 11.758], [-4.058, 9.657, 11.796], [-1.983, 3.248, 12.529], [2.224, 7.782, 12.691], [-1.662, 7.269, 12.691], [-5.8, 6.481, 13.01], [-2.082, 10.381, 13.236], [-6.163, 9.71, 13.575], [-4.664, 12.804, 13.792], [-0.563, 5.022, 14.015], [0.338, 9.263, 14.23], [-3.796, 8.235, 14.208], [-3.341, 5.377, 14.281], [-2.214, 12.386, 14.984], [3.8, 7.666, 15.239], [-1.21, 2.498, 15.511], [1.075, 6.767, 15.541], [1.522, 3.89, 15.61], [-3.687, 10.329, 16.033], [-5.191, 6.88, 16.189], [-0.343, 11.369, 16.482], [-1.912, 7.735, 16.105], [-1.764, 4.971, 16.573], [0.404, 8.929, 17.026], [-4.179, 13.143, 16.827], [-6.346, 9.402, 17.032], [0.434, 4.387, 18.127], [2.803, 8.109, 17.9], [-2.067, 12.417, 18.434], [-3.884, 8.445, 18.084], [-3.342, 5.846, 18.497], [-1.59, 9.794, 18.828], [-2.241, 2.971, 18.874], [0.037, 7.208, 19.078], [-6.091, 7.266, 19.328], [-4.558, 10.868, 19.141], [2.513, 5.836, 19.283], [0.351, 2.079, 19.622], [-1.507, 5.293, 20.471], [0.234, 9.29, 20.936], [-0.578, 11.906, 20.905], [-2.851, 7.775, 20.738], [2.728, 7.908, 21.082], [1.112, 4.367, 21.183], [-3.448, 12.998, 21.288], [-5.698, 9.196, 21.64], [-5.037, 6.616, 21.97], [-3.061, 10.369, 21.406], [-0.06, 6.949, 22.114], [-1.498, 2.975, 21.957], [-2.648, 5.649, 22.972], [-1.193, 9.646, 23.249]]}}], "notes_on_the_results": {"notes": ["in cells 1 and 2 the two interfaces together are rich in the semiconductor's anions, as the search could choose among a face's endings and add atoms; a real contact with fewer to draw on could have another barrier", "the search could add or remove atoms at the chemical potentials given, as if from a reservoir, and the interface energy includes what that gained; had the two crystals been their only source, with pure elements left over, the same cells would give 1.31 J/m², or less if those elements reacted in turn"]}, "run_times": ["structure search with the learned potential PET-MAD, 2 runs (129 to 171 atoms): 529 to 605 s each on 16 vCPUs (Intel Xeon).", "r²SCAN relaxation in our DFT code, 2 runs (129 to 171 atoms): 63 to 102 s each on 16 vCPUs (Intel Xeon).", "r²SCAN single point in our DFT code (129 atoms): 245 s on 16 vCPUs (AMD EPYC).", "r²SCAN single point in our DFT code (171 atoms): 202 s on 16 vCPUs (Intel Xeon)."]}